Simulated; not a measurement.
{"formula": "La2AgAl5", "space_group": "Cmcm", "property": "relaxed structure and formation energy", "method": {"name": "r²SCAN", "program": "dft", "known_error": "On alloys and other crystals with few anions or none in our tests, it missed measured formation enthalpies by 0.05 eV per atom and volumes by 1.5% on average. Its competing phases and elements may have used any of our builds. Put on one zero, their energies agreed within 0.13 meV per atom in nine of ten, but about one magnetic run in fifty ended in another state."}, "notes": ["A learned potential took the relaxation's first steps, and DFT finished it. No distortion of lower symmetry was looked for, except any that an order of spins or orbitals brings, so the crystal may be unstable against one.", "The hull is built from a list of measured and predicted phases of these elements, in the same method. Most of those were relaxed by a learned potential and then loosely by DFT, which in a few left the potential's cell as it was.", "In our tests the cohesive energies of 22 transition metals missed by 0.4 eV per atom on average, and a compound carries its elements' errors in proportion.", "The states at the Fermi level are averaged over about 0.1 eV.", "A label such as La1 counts that element's sites, in the structure's order.", "The formation energy is relative to double hcp La, fcc Ag and fcc Al.", "Our list of phases has no other structure of this formula, so none was compared."], "structure": {"cell": {"a": 4.505, "b": 17.1, "c": 9.298}, "sites": [["La", "4a", 0, 0, 0], ["La", "4c", 0, 0.2029, 0.25], ["Ag", "4c", 0, 0.556, 0.25], ["Al", "4c", 0, 0.4042, 0.25], ["Al", "8f", 0, 0.1862, 0.6083], ["Al", "8f", 0, 0.3533, 0.5221]], "relaxed_in": "r²SCAN", "before_relaxation": {"source": "a calculated one from the Alexandria database", "space_group": "Cmcm", "cell": {"a": 4.516, "b": 17.1, "c": 9.32}, "sites": [["La", "4a", 0, 0, 0], ["La", "4c", 0, 0.2026, 0.25], ["Ag", "4c", 0, 0.5554, 0.25], ["Al", "4c", 0, 0.4038, 0.25], ["Al", "8f", 0, 0.1874, 0.6075], ["Al", "8f", 0, 0.3534, 0.5226]]}}, "values": {"formation_energy_eV_per_atom": -0.416, "energy_above_hull_meV_per_atom": 80, "cohesive_energy_eV_per_atom": 4.0, "band_gap_eV": 0.0, "states_at_fermi_level_per_eV_per_atom": 0.55, "unenhanced_sommerfeld_coefficient_mJ_per_K2_per_mol_of_atoms": 1.29, "density_g_per_cm3": 4.83, "volume_Å3_per_atom": 22.38, "magnetic_order": "none", "dimensions_of_bonding": 3, "is_polar": false, "nearest_neighbours_Å": {"Ag–Al": 2.6, "Al–Al": 2.64, "La–Al": 3.23}, "neighbours": {"La1": "10 Al (2 at 3.34, 4 at 3.38 and 4 at 3.63 Å) and 4 Ag at 3.38 Å", "La2": "13 Al at 3.23 to 3.61 Å and 2 Ag at 3.37 Å", "Ag": "3 Al (1 at 2.60 and 2 at 2.63 Å) and 6 La (2 at 3.37 and 4 at 3.38 Å)", "Al1": "1 Ag at 2.60 Å, 6 Al (2 at 2.68 and 4 at 3.03 Å) and 5 La (1 at 3.44 and 4 at 3.63 Å)", "Al2": "6 Al (3 at 2.64 to 2.65 and 3 at 2.97 to 3.03 Å) and 4 La (2 at 3.23 and 2 at 3.34 Å)", "Al3": "1 Ag at 2.63 Å, 4 Al (2 at 2.65, 1 at 2.68 and 1 at 2.97 Å) and 5 La (2 at 3.24, 2 at 3.38 and 1 at 3.61 Å)"}, "lowest_mixture_of_other_formulas": [{"formula": "LaAgAl3", "space_group": "Cmcm", "share_of_atoms": 0.625, "formation_energy_eV_per_atom": -0.469, "structure_is_from": "Alexandria"}, {"formula": "LaAl2", "space_group": "Fd-3m", "share_of_atoms": 0.375, "formation_energy_eV_per_atom": -0.541, "structure_is_from": "the Materials Project"}], "energy_above_that_mixture_meV_per_atom": 80}, "notes_on_the_results": {"notes": ["No lower state came from starting with parallel or opposed spins."]}, "run_times": {"relaxation_and_ground_state": ["The learned potential PET-MAD, first guess at the structure, which DFT may not use (16 atoms): 17 s on 4 vCPUs (AMD EPYC).", "r²SCAN single point, 3 runs (16 atoms): from 14 s (120 k-points, light settings) to 32 s (45 k-points, spin-polarised) on 4 vCPUs (AMD EPYC), summing to 61 s.", "r²SCAN single point, 9 runs: from 11 s (16 atoms, 270 k-points) to 43 s (32 atoms, 72 k-points, spin-polarised, light settings) on 16 vCPUs (AMD EPYC), summing to 3.3 min.", "r²SCAN relaxation (16 atoms, 108 k-points, 5 steps): 12 s on 16 vCPUs (AMD EPYC).", "r²SCAN single point with band energies (16 atoms, 144 k-points, bands at 142 k-points): 22 s on 16 vCPUs (AMD EPYC).", "Together these used 67 vCPU-minutes."]}}